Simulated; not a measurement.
{"formula": "Co2Ge3", "space_group": "C2/c", "property": "orbital make-up of the electronic states", "method": {"name": "r²SCAN, with Löwdin's projections of the states", "program": "our DFT code", "known_error": "In our tests on 61 crystals, our DFT code and VASP agreed within 0.05 eV on a centre and 1 point on a share nine times in ten, but another choice of orbitals often changes a share by 10 to 60% of itself, and typically moves a centre by 0.1 eV, or by 0.3 for an early metal's d and 0.7 for a metal's p."}, "notes": ["Our DFT code projects the states on free atoms' orbitals, made orthogonal by Löwdin's method, and our own script averages over energy, so counts and shares are approximate.", "A shell's centre is the mean energy of the middle 80% of its filled states, over all its element's atoms, and its marks are the means around their 10% and 90% points. Its count includes its share of the bonds, so a formally empty shell has one too.", "Energies are from the Fermi level, and states are counted down to −12 eV, or −17 for Ge 4s and Ge 4p. A shell may have gaps between its marks, so its centre is a mean and needn't be a level. Weight in a distant band can pull a mark far out, and the centre too.", "Densities of states are of both spins, and are converged to about 5%, except beside narrow peaks and in dips. Those at the Fermi level are averaged over about 0.1 eV, so beside a steep edge they take in its tail.", "The rest of the states lies in shells that aren't named, such as most elements' outer s, or in no orbital, as between the atoms. Most metals' empty p shells aren't projected on, so their neighbours' counts and shares take in part of that weight.", "The remaining notes are on the crystal's structure and ground state.", "r²SCAN puts the magnetic metals Cr, Fe and Co too low in energy beside many of their compounds, so one that has been made can seem unstable, most of all where that element is among its competing phases.", "r²SCAN can give a metal moments that are too large, or that the real one lacks, and can choose the wrong order."], "caution": "The crystal's structure or ground state is in some doubt; see the notes after the results.", "values": {"filled_shells": {"Co 3d": {"electrons_per_atom": 8.0, "centre_eV": -2.18, "lower_mark_eV": -4.1, "upper_mark_eV": -1.1}, "Ge 4s": {"electrons_per_atom": 1.5, "centre_eV": -8.83, "lower_mark_eV": -11.5, "upper_mark_eV": -4.2}, "Ge 4p": {"electrons_per_atom": 2.6, "centre_eV": -3.88, "lower_mark_eV": -8.7, "upper_mark_eV": -1.2}}, "states_at_the_fermi_level_per_eV_per_atom": 0.32, "mean_states_per_eV_per_atom_in_ranges_from_the_fermi_level": {"−1.5 to 0 eV": 0.72, "−0.3 to 0 eV": 0.22, "0 to 0.3 eV": 0.54, "0 to 1.5 eV": 0.46}, "shares_at_the_fermi_level_percent": {"Co 3d": 67, "Ge 4p": 25, "Ge 4s": 5, "the rest": 3}, "states_at_the_fermi_level_per_eV_per_atom_of_its_element": {"Co 3d": 0.53, "Ge 4s": 0.025, "Ge 4p": 0.13}}, "structure": {"cell": {"a": 10.642, "b": 5.028, "c": 6.588, "beta": 123.76}, "sites": [["Co", "8f", 0.0666, 0.2392, 0.4962], ["Ge", "4e", 0, 0.6186, 0.25], ["Ge", "8f", 0.1855, 0.103, 0.2806]], "relaxed_in": "r²SCAN", "starting_structure": "a calculated one from the Open Quantum Materials Database"}, "ground_state": {"method": "r²SCAN", "program": "our DFT code", "energy_above_hull_meV_per_atom": 99, "magnetic_order": "antiferromagnetic", "kind_of_order_is_decided_in_this_method": false}, "notes_on_the_results": {"notes": ["Within 1.5 eV of the Fermi level the density of states, per eV and atom and averaged over about 0.1 eV, is highest (1.84) at the lower end of that range. Within 1.5 eV of the Fermi level it is lowest (0.21) at −0.25 eV.", "The remaining notes are on the crystal's structure and ground state.", "The crystal's relaxation began in space group R-3c with 10 atoms in the primitive cell, and didn't keep that symmetry.", "Against the structure on which the magnetic orders were first compared, the lowest one's relaxation strains the crystal by up to 11.0% and shifts atoms by up to 0.24 Å.", "Relaxed from the crystal's structure, a start with parallel spins ends as low or lower, so the magnetic order is in doubt."]}, "run_times": {"this_property": ["Our DFT code, r²SCAN single point with density of states (20 atoms, 168 k-points, 1,040-point k-mesh for the density of states, spin-polarised): 2.0 min on 16 vCPUs (AMD EPYC)."]}}